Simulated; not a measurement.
{"formula": "Tl4MnI7", "space_group": "P2_1/m", "property": "Bader charges", "method": {"name": "r²SCAN+U+rVV10 (U = 1.7 eV on Mn), with Bader's analysis of the density", "program": "our DFT code", "known_error": "In our tests on over 100 crystals, our DFT code's and VASP's mean charges of an element differed by 0.01 e in the median, and by about 0.3 e at most, in perchlorates, where our DFT code's match a calculation with all the electrons."}, "notes": ["Sites are numbered by element in the order of the structure's list, and are given only where an element's atoms differ by 0.05 e or more.", "A Bader charge is not an oxidation state: in a salt it's usually smaller, and in an alloy it also counts how the atoms share the space.", "Our own script averages the atoms' charges, and gives any maximum of the density on a bond between two like atoms of a non-metal or metalloid to those atoms.", "Electrons between the atoms, as in an electride, count as an atom's unless the density has a maximum there.", "The values leave out spin–orbit coupling.", "The remaining notes are on the crystal's structure and ground state.", "r²SCAN+U+rVV10 can choose the wrong magnetic order, or give one to a crystal that really has none."], "caution": "The crystal's structure or ground state is in some doubt; see the notes after the results.", "structure": {"cell": {"a": 13.18, "b": 4.65, "c": 16.563, "beta": 101.5}, "sites": [["Tl", "2e", 0.1403, 0.25, 0.0015], ["Tl", "2e", 0.218, 0.25, 0.2749], ["Tl", "2e", 0.7606, 0.25, 0.2197], ["Tl", "2e", 0.8535, 0.25, 0.5087], ["Mn", "2e", 0.4924, 0.25, 0.6974], ["I", "2e", 0.0068, 0.25, 0.3691], ["I", "2e", 0.289, 0.25, 0.6257], ["I", "2e", 0.3307, 0.25, 0.9249], ["I", "2e", 0.4844, 0.25, 0.2075], ["I", "2e", 0.6254, 0.25, 0.5938], ["I", "2e", 0.7646, 0.25, 0.8725], ["I", "2e", 0.9709, 0.25, 0.1221]], "relaxed_in": "r²SCAN+U+rVV10 (U = 1.7 eV on Mn)", "starting_structure": "a calculated one from the Alexandria database"}, "values": {"mean_charges_e": {"Tl": 0.61, "Mn": 1.17, "I": -0.52}, "charges_of_unlike_sites_e": {"Tl1": 0.66, "Tl2": 0.6, "Tl3": 0.59, "Tl4": 0.58, "I1": -0.56, "I2": -0.59, "I3": -0.42, "I4": -0.58, "I5": -0.59, "I6": -0.46, "I7": -0.4}, "mean_basin_volumes_Å3": {"Tl": 31.5, "Mn": 16.4, "I": 49.2}}, "ground_state": {"method": "r²SCAN+U+rVV10", "program": "our DFT code", "energy_above_hull_meV_per_atom": 92, "magnetic_order": "ferromagnetic", "kind_of_order_is_decided_in_this_method": false}, "notes_on_the_results": {"notes": ["The basins leave out 2% of the cell, where the density is under 0.001 electrons per bohr³.", "The remaining notes are on the crystal's structure and ground state.", "The crystal's relaxation began in space group C2/m with 12 atoms in the primitive cell, and didn't keep that symmetry.", "The magnetic order is undecided, since the lowest states are too close to rank with confidence.", "The ground state's Fermi level lies about 0.2 eV below a gap of about 2.2 eV, with 2 holes between them for every 24 atoms.", "The crystal comes out as a metal with its U, which suits insulators: a U favours moments, and an order of charges or orbitals that would open a gap can be missed."]}, "run_times": {"this_property": ["Our DFT code, r²SCAN+U+rVV10 single point with Bader charges (48 atoms, 60 k-points, spin-polarised): 15 min on 32 vCPUs (Intel Xeon)."]}}